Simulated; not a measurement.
{"formula": "PbZnSiO4", "space_group": "Pna2_1", "property": "effective masses", "method": {"name": "r²SCAN without spin–orbit coupling or phonons, as the bare bands' conductivity masses, averaged over each edge's carriers at 300 K", "program": "The DFT code and BoltzTraP2 26.3.1"}, "notes": ["A carrier's mass is the harmonic mean over directions.", "The distance to the next band is the least at one k-point, among the states within 0.1 eV of the edge.", "Spin–orbit coupling on its heavy atoms can change the masses markedly.", "Values are capped at 50 mₑ. A heavier mass is only rough, and the interpolation's noise can make it far too light.", "Coordinates of k are in the reciprocal axes of the conventional cell.", "The remaining notes are on the crystal's structure and ground state.", "The gap in r²SCAN is typically 20 to 30% too narrow, by our tests.", "With spin–orbit coupling a gap in r²SCAN is usually too narrow, so it needn't be nearer the real one than the gap without."], "caution": "Some of these results are doubtful; see the notes after them.", "structure": {"cell": {"a": 8.253, "b": 18.969, "c": 5.058}, "sites": [["Pb", "4a", 0.0361, 0.2307, 0], ["Pb", "4a", 0.1492, 0.4415, 0.0267], ["Zn", "4a", 0.0003, 0.0574, 0.4716], ["Zn", "4a", 0.1796, 0.6561, 0.9696], ["Si", "4a", 0.1986, 0.3226, 0.4735], ["Si", "4a", 0.2306, 0.0729, 0.9623], ["O", "4a", 0.036, 0.3544, 0.3223], ["O", "4a", 0.0698, 0.0351, 0.8331], ["O", "4a", 0.1107, 0.5254, 0.3993], ["O", "4a", 0.1507, 0.8714, 0.8886], ["O", "4a", 0.1696, 0.3191, 0.7894], ["O", "4a", 0.2016, 0.0804, 0.2812], ["O", "4a", 0.2196, 0.2433, 0.3455], ["O", "4a", 0.2486, 0.1519, 0.8353]], "relaxed_in": "r²SCAN", "starting_structure": "a measured one from the Crystallography Open Database"}, "values": {"electron_mass_mₑ": 0.85, "electron_masses_by_direction_mₑ": {"along c": 0.51, "along a": 0.65, "along b": "over 50"}, "electron_density_of_states_mass_mₑ": 1.8, "effective_density_of_conduction_states_at_300_K_per_cm3": 6.1e+19, "conduction_bottom_at": "zone-boundary point k = (0, 0.5, 0.5)", "distance_to_the_next_conduction_band_eV": 0.0, "hole_mass_mₑ": 4.8, "hole_masses_by_direction_mₑ": {"along a": 3.3, "along c": 3.5, "along b": 29}, "hole_density_of_states_mass_mₑ": 5.3, "effective_density_of_valence_states_at_300_K_per_cm3": 3.1e+20, "valence_top_at": "zone-boundary point k = (0.5, 0, 0)", "distance_to_the_next_valence_band_eV": 0.0}, "ground_state": {"method": "r²SCAN", "program": "dft", "energy_above_hull_meV_per_atom": 0, "magnetic_order": "none"}, "notes_on_the_results": {"notes": ["Electrons, whose edge lies at the zone-boundary point k = (0, 0.5, 0.5): 0.51 mₑ along c, 0.65 along a and 410 along b, with a harmonic mean of 0.85. Their density-of-states mass, with all bands and valleys, is 1.82 mₑ. Two bands meet at the edge, to within 5 meV.", "Two bands meet at the valence top, to within 5 meV.", "The remaining notes are on the crystal's structure and ground state.", "The ground state's band edges weren't searched for again with spin–orbit coupling, so its gap with that may be too wide."], "on_the_method": {"known_error": "We have no test on bands as narrow as its holes', whose masses depend strongly on the functional, and whose real carriers often hop as small polarons."}}, "run_times": {"this_property": ["r²SCAN single point with band energies, 5 runs (56 atoms, 12 k-points): from 25 s (bands at 24 k-points) to 7.3 min (bands at 320 k-points) on 16 vCPUs (AMD EPYC), summing to 18 min.", "r²SCAN single point with band energies (56 atoms, 12 k-points, bands at 1 k-point): 45 s on 4 vCPUs (Intel Xeon).", "BoltzTraP2, band interpolation and Boltzmann transport (56 atoms, 10 bands, 258 irreducible k-points): 4 s on 4 vCPUs (Intel Xeon).", "Together these used 4.8 vCPU-hours."]}}